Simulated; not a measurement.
{"formula": "Ba2MnTiSe6", "space_group": "P-3m1", "property": "dielectric response", "method": {"name": "PBEsol+U (U = 3.9 eV on Mn) perturbation theory, at 0 K", "program": "dft", "known_error": "In our tests of PBEsol on magnetic insulators, nearly all with a U, the electronic permittivity was typically 17% above the measured one (17 crystals, whose mean errors ran from 5 to 40%), and the static one typically 15% off, mostly too high, and at worst by about 43% (19, many measured at room temperature)."}, "notes": ["HSE06, or a U, can also open a gap in a crystal that is really a metal, and an insulator's response then doesn't apply to it.", "The remaining notes are on the crystal's structure and ground state.", "r²SCAN+rVV10 can give a metal moments that are too large, or that the real one lacks, and can choose the wrong order."], "caution": "The crystal's structure or ground state is in some doubt; see the notes after the results.", "values": {"static_permittivity": null, "electronic_permittivity": null, "ionic_permittivity": null, "refractive_index": null, "principal_refractive_indices": null, "birefringence": null, "reflectance_below_the_gap": null, "electronic_polarisability_Å3_per_formula_unit": null, "static_permittivity_tensor": null, "electronic_permittivity_tensor": null, "born_charges_e": null, "infrared_active_frequencies_cm-1": null, "permittivity_that_each_adds": null, "other_optical_frequencies_cm-1": null, "highest_polar_longitudinal_frequency_cm-1": null}, "structure": {"cell": {"a": 6.996, "c": 5.996}, "sites": [["Ba", "2d", "1/3", "2/3", 0.2339], ["Mn", "1a", 0, 0, 0], ["Ti", "1b", 0, 0, 0.5], ["Se", "6i", 0.1669, 0.8331, 0.758]], "relaxed_in": "r²SCAN+rVV10", "starting_structure": "a calculated one, made by putting other elements into a structure from the Materials Project or the Crystallography Open Database and relaxing it with the learned potential PET-OMat"}, "ground_state": {"method": "r²SCAN+rVV10", "program": "dft", "energy_above_hull_meV_per_atom": 33, "magnetic_order": "antiferromagnetic"}, "notes_on_the_results": {"notes": ["No permittivity is given. In r²SCAN+rVV10 the gap is under 0.3 eV, so the crystal was relaxed again in PBEsol+U, with a U of 3.9 eV on Mn. These results are for that crystal, and the structure that is given is the one from which it began. The new cell is 1.9% smaller, with the space group C2/m. Any axes, sites and symmetries in these results are that group's. In PBEsol+U the crystal has no gap, so it screens a steady field completely.", "The crystal has no gap in r²SCAN+rVV10, and a separate run found one of 0.10 eV in HSE06.", "The remaining notes are on the crystal's structure and ground state.", "A non-collinear magnetic order, of which none was calculated, is likely to be lower.", "The ground state's bands, in r²SCAN+rVV10, touch or overlap only slightly, and that functional can close a real gap."]}, "run_times": {"this_property": ["r²SCAN+U+rVV10 single point, 7 runs (20 atoms, spin-polarised): from 5 s (16 k-points) to 58 s (168 k-points) on 16 vCPUs, summing to 1.8 min.", "r²SCAN+U+rVV10 single point, 6 runs (20 atoms, 12 k-points, spin-polarised, light settings): 16 to 34 s each on 4 vCPUs (Intel Xeon), summing to 2.8 min.", "r²SCAN+U+rVV10 search for the lowest filling of the orbitals, 2 runs (20 atoms, 8 k-points, spin-polarised, light settings): 38 s to 2.1 min each on 4 vCPUs (Intel Xeon).", "r²SCAN+U+rVV10 relaxation (20 atoms, 80 k-points, spin-polarised, 6 steps): 27 s on 16 vCPUs (AMD EPYC).", "PBEsol+U single point, 8 runs (20 atoms, spin-polarised): from 10 s (12 k-points, light settings) to 33 s (16 k-points) on 4 vCPUs (Intel Xeon), summing to 3.0 min.", "PBEsol+U single point (20 atoms, 180 k-points, spin-polarised): 18 s on 16 vCPUs (AMD EPYC).", "PBEsol+U search for the lowest filling of the orbitals, 2 runs (20 atoms, spin-polarised, light settings): 24 s (9 k-points) and 44 s (8 k-points) on 4 vCPUs (Intel Xeon).", "PBEsol+U relaxation, 2 runs (20 atoms, spin-polarised): 16 s (90 k-points, 4 steps) and 26 s (80 k-points, 10 steps) on 16 vCPUs (AMD EPYC).", "PBEsol+U single point with band energies (20 atoms, 180 k-points, bands at 168 k-points, spin-polarised): 2.6 min on 16 vCPUs (Intel Xeon).", "Together these used 2.2 vCPU-hours."]}}